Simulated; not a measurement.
{"defect": "a vacancy of O", "place": "5.1 Å into the amorphous SiO₂ from interface 2, Si(111) under SiO₂", "stack": "SiO₂ on Si(111)", "series": ["the O vacancy in a stack of SiO₂ on Si(111), by its depth at interface 2, Si(111) under SiO₂"], "model": "The clean cell has 273 atoms and is 11.5 × 13.3 Å in the plane. It repeats 18 Å of Si and 12 Å of amorphous SiO₂, with no vacuum. In the plane the Si has r²SCAN's lattice constant (a = 5.444 Å). The film is one small, fully bonded network of about 2.3 g/cm³, which stands in for the glass. The channel's atoms with one, two and three bonds to O number 10, 1 and 0 at interface 1, and 10, 0 and 0 at interface 2. The cell is one of 48 networks that were annealed by switching bonds under a model of springs, with six H atoms on chosen sorts of site. The learned potential PET-MAD relaxed the lowest, and r²SCAN chose among eight for a low energy, a clean gap, a small field in the channel and a usual density. The cell was aged until 47 anneals and pushes with PET-MAD proposed nothing that r²SCAN put 0.01 eV lower. r²SCAN then relaxed its atoms and its period. A real interface has many local structures, and this is only one.", "method": "Plane-wave PAW DFT in our DFT code, with waves that fade out about a cutoff of 510 eV and end at 561, the one k-point (¼, ¼, ¼) and 0.01 eV of Gaussian smearing. The meta-GGA r²SCAN and the screened hybrid HSE06 each relaxed all the atoms, at a fixed lattice. The learned potential PET-MAD, which knows no charge, relaxed 48 starts near this site and proposed 14 forms. Rough neutral single points, and then the relaxed states' orbitals, suggested which charges could be stable with the Fermi level between about -1.6 and 2.7 eV on HSE06's scale below. No charge past ±4 was tried, nor past ±2 in a cell that differs from the clean one only by an O atom or an added H. r²SCAN relaxed the likeliest forms, and some that were built by rule, with the charge +2, +1 or 0. In each charge that it held, it also relaxed any new form among the lowest two that another learned potential found from those forms and 32 or more distortions. That search had two rounds, whose starts and forms are counted together, repeats included. The second had more and other distortions, and handed up to twice as many forms to r²SCAN. HSE06 relaxed the lowest of them and further starts, with the charge +1 or 0. Each charge's lowest state was then solved again, in every functional, with a free spin and a search for lower electronic states. A charge counts only if it stays at the defect. Its periodic images are removed by this study's own solution of Komsa and Pasquarello's model, with a Gaussian charge and a fitted dipole between layers of calculated permittivity, lined up at the far atoms. As a check, HSE06 relaxed each state again in a cell of twice the area, without that search. A layer's band edges are calculated apart, in the same functional on a k-mesh, and lined up by the potential at its inner atoms. They are the bulk material's, and lack a thin layer's confinement, though a monolayer's are those of the lone sheet. A crystal's have r²SCAN's shift from spin–orbit coupling, which nothing else has, and a glass's lie in the tails of its bands. No energy has vibrations or temperature.", "known_errors": "Against 10 measured levels of dangling bonds at Si and SiC under SiO₂, HSE06 was 0.58 eV off on average (28% of the gap). That failed our check, as it did no better between like cases than predicting no change. On Si its +1/0 levels were on average 0.31 eV too low (28%), and its 0/−1 levels 0.13 eV too high (12%). On SiC those of a C adatom over a second-layer C, which may not be the measured centre, were 2.01 eV too high (62%). Against 46 measured levels of main-group defects in bulk crystals, placed in the middle of such stacks' channels, HSE06 gave a value for 43, and was 0.13 eV off on average (7% of the gap). That missed our marks, but beat predicting no change between like cases. Against 24 measured levels of transition metals placed likewise, HSE06 was 0.18 eV off on average (13% of the gap). That passed our check. Against 9 measured levels in insulators, which are less surely assigned, HSE06 gave a value for 7, and was 0.54 eV off on average (8% of the insulator's calculated gap), mostly too low. That missed our marks, but beat predicting no change between like cases. Against 36 measured valence offsets at insulators, HSE06 was 0.73 eV off on average (36% of their size), mostly too low. That missed our marks, but beat predicting no change between like cases. HSE06's isotropic hyperfine couplings were a median of 22% from 9 measured ones. That missed our marks, but beat predicting no change between like cases. This stack's HSE06 barrier for holes from Si into amorphous SiO₂, as a mean over its interfaces, is 0.90 eV (20%) under the median of 4 laboratories' measurements. This stack's HSE06 barrier for electrons from the valence edge of Si into amorphous SiO₂, as a mean over its interfaces, is 0.34 eV (8%) under the median of 2 laboratories' measurements. A 4×4 k-mesh moved r²SCAN's formation energies of seven defects by up to 0.03 eV (about 1%) in a stack on Si that is 12 Å wide, and a Si vacancy's by 0.18 eV (about 5%) in one of 11 Å. The search for forms had one round unless the method says two, and it can miss a lower one, above all in a glass. After one round, a harder search put some charge over 0.1 eV lower in r²SCAN in 18 of 70 random defects, by 0.55 eV on average (19% of those formation energies) and up to 1.3. After two, a third round did so in 8 of 50 others, by 0.47 eV on average (23% of those formation energies) and up to 1.0. A state with fewer than two unpaired electrons had our DFT code's light search for lower electronic states, and its standard one lowered none of 180 such states. In 139 defects, VASP's r²SCAN levels on the same structures differed by 0.02 eV on average (0.8% of the first layer's HSE06 gap).", "notes": ["None of the other charges that were tried gave HSE06 a deep level in that range. This cell can't show a shallow level.", "The defect may have further levels in its own layer's wider gap, since a charge whose orbital lies in the bands of Si can't be kept on it here."], "conventions": "Edges, levels and orbitals count from each functional's own valence edge of Si, where that layer comes nearest to the defect. A formation energy has the Fermi level there, and exchanges atoms with O₂ molecules. Atoms keep their numbers in the clean stack. The near atoms' places count from the defect's centre, with z across the layers. Each is at its periodic image nearest that, so a bond may cross the cell's edge. An IAO charge is an atom's charge in our DFT code's intrinsic atomic orbitals.", "the_site_in_the_clean_stack_in_HSE06": {"atoms": [{"atom": "O194", "bonds_angstrom": ["Si 1.613", "Si 1.615"], "bond_angles_degrees": [130.0], "iao_charge": -0.92}], "distances_between_its_neighbours_angstrom": [2.93]}, "band_edges_eV": {"HSE06": {"Si": {"valence": 0.0, "conduction": 1.13}, "amorphous SiO₂": {"valence": -3.59, "conduction": 3.89}}, "HISS": {"Si": {"valence": 0.0, "conduction": 1.41}, "amorphous SiO₂": {"valence": -4.09, "conduction": 4.46}}, "TASK": {"Si": {"valence": 0.0, "conduction": 1.0}, "amorphous SiO₂": {"valence": -3.34, "conduction": 5.15}}, "r²SCAN": {"Si": {"valence": 0.0, "conduction": 0.76}, "amorphous SiO₂": {"valence": -3.0, "conduction": 3.36}}, "G₀W₀ from HSE06, in the bulk crystal, on HSE06's scale, with no like correction to the defect's levels": {"known_error": "G₀W₀'s edges aren't shown to be better than the hybrids'. It has no vertex terms or vibrations, its gap of Si is 1.41 eV, or 26% over the 1.12 measured at room temperature, and a start from r²SCAN made seven crystals' gaps 6 to 15% narrower.", "Si": {"valence": -0.55, "conduction": 0.86}}}, "lowest held charges as the Fermi level rises through the gap of Si": {"HSE06": ["0"], "HISS": ["0"], "TASK": ["0"], "r²SCAN": ["0"]}, "charge_states": [{"charge": "0", "formation_energy_eV": {"HSE06": 5.33, "HISS": 5.77, "r²SCAN": 5.46}, "in_HSE06": {"net_spin_moment_mu_B": 0, "atoms": [{"atom": "Si167", "bonds_angstrom": {"O267": 1.616, "O251": 1.62, "O215": 1.632, "Si165": 2.375}, "bond_angles_degrees": [91.2, 104.7, 104.9, 112.7, 120.8, 120.8], "iao_charge": 1.39, "iao_charge_in_the_clean_stack": 1.83}, {"atom": "Si165", "bonds_angstrom": {"O236": 1.619, "O196": 1.622, "O209": 1.637, "Si167": 2.375}, "bond_angles_degrees": [94.9, 104.1, 106.4, 106.8, 110.5, 133.0], "iao_charge": 1.41, "iao_charge_in_the_clean_stack": 1.85}], "distances_across_the_defect_angstrom": {"Si167–Si165": 2.37}, "new_bonds_angstrom": {"Si165–Si167": 2.37}, "largest_move_of_a_host_atom_angstrom": {"within 5 Å": 0.52, "beyond": 0.29}, "included_correction_for_periodic_images_eV": 0.0, "near_atoms_angstrom": {"Si167": [0.79, 0.39, -0.91], "Si165": [0.1, 0.44, 1.36], "O267": [1.2, -1.0, -1.62], "O215": [-0.03, 1.22, -2.05], "O236": [0.94, -0.72, 2.12], "O196": [-1.35, 0.41, 2.08], "O251": [2.21, 1.09, -0.53], "O209": [0.76, 1.91, 1.68], "O268": [-2.51, -0.49, -0.74], "O200": [-1.64, -2.89, -0.05], "Si172": [-2.69, -2.08, -0.97], "Si159": [0.93, -1.94, -2.9], "Si171": [-3.04, 0.57, -1.86], "O224": [-2.74, 2.03, -1.32], "Si164": [2.29, -1.48, 2.55], "Si189": [0.71, 3.47, 1.28], "O249": [0.78, 3.79, -0.31]}}, "change of HSE06's formation energy in a cell of twice the area, eV": 0.01}], "to_add_to_HSE06's_formation_energies_eV": {"with O from amorphous SiO₂ that is in equilibrium with the element Si": -4.29}, "HSE06's levels beyond that range, without the electronic search, eV": {"+1/0": -1.98}, "charges_tried_and_not_held": {"r²SCAN": {"+2": "a hole lay in the stack's own filled states, wholly or in part"}}, "agreement_of_the_functionals": {"formation_energies_of_one_sign": "1 of 1"}, "run_times": ["r²SCAN relaxation in our DFT code, 12 runs (272 to 273 atoms): 68 to 476 s each on 16 vCPUs (AMD EPYC, Intel Xeon).", "search of the defect's forms with the learned potential PET-MAD, 2 runs (272 atoms): 403 to 480 s each on 16 vCPUs (AMD EPYC).", "r²SCAN single point with a search for lower states in our DFT code, 3 runs (272 to 273 atoms): 158 to 284 s each on 16 vCPUs (AMD EPYC, Intel Xeon).", "r²SCAN rough single points on the proposed forms in our DFT code, 3 runs (272 atoms): 71 to 81 s each on 16 vCPUs (AMD EPYC).", "relaxations with a learned potential, and not DFT, 3 runs (272 atoms): 4 to 11 s each on one shared H100.", "HSE06 relaxation in our DFT code, 3 runs (272 to 273 atoms): 333 to 1,035 s each on 16 vCPUs (AMD EPYC, Intel Xeon).", "HSE06 single point with a search for lower states in our DFT code, 2 runs (272 to 273 atoms): 33 to 35 s each on one H200.", "HISS single point with a search for lower states in our DFT code, 2 runs (272 to 273 atoms): 47 to 85 s each on one H200.", "TASK single point with a search for lower states in our DFT code, 2 runs (272 to 273 atoms): 125 to 162 s each on 16 vCPUs (AMD EPYC, Intel Xeon).", "HSE06 relaxation in our DFT code, 2 runs (545 to 546 atoms): 39 to 43 s each on one H200."]}